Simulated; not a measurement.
{"formula": "As", "space_group": "R-3m", "property": "the elastic constants, and the bulk, shear and Young's moduli", "method": {"name": "small strains, starting from the crystal as relaxed in revTPSS", "program": "VASP 6.6.1", "run_in": "revTPSS", "as_run": ["VASP strained the relaxed crystal, in revTPSS."], "by_quantity": ["bulk modulus: revTPSS, Hill's mean"], "in_general": "The cell is strained slightly along each independent direction, its atoms are relaxed, and the elastic constants are read from the stresses, in the ground state's own method and magnetic order. The moduli are Hill's means for a dense polycrystal at 0 K. They say how a perfect crystal gives at first, and nothing of when it yields or breaks. Our DFT code, VASP or ABINIT gives the forces and stresses, and our own scripts fit the constants to them. Outside our DFT code they also relax the atoms, and they correct VASP's stress for its cutoff."}, "notes": ["VASP strained the relaxed crystal, in revTPSS."], "caution": "Some of these results are doubtful; see the notes after them.", "structure": {"cell": {"a": 3.775, "c": 10.42}, "sites": [["As", "6c", 0, 0, 0.228]], "relaxed_in": "revTPSS", "starting_structure": "a measured one from the Crystallography Open Database"}, "values": {"bulk_modulus_in_GPa": 46, "shear_modulus_in_GPa": 33, "Young's_modulus_in_GPa": 81}, "notes_on_the_results": {"notes": ["Elastic constants in GPa (atoms relaxed under strains of about 2%, x along a and y in the plane of a and b): C₁₁ = 133, C₁₂ = 43.5, C₁₃ = 28.4, C₃₃ = 38.1, C₄₄ = 48.6, C₁₄ = −28.0.", "A polycrystal, by Hill's mean: bulk modulus 46.4 GPa, shear modulus 33.5 GPa, Young's modulus 81.0 GPa, Poisson's ratio 0.21. The crystal is so anisotropic that the mean is only a rough guide, since Reuss's and Voigt's bounds put the bulk modulus between 36.7 and 56.1 GPa and the shear modulus between 25.0 and 42.0 GPa."]}, "run_times": {"this_calculation": ["The learned potential PET-OMat, finite-difference Hessian to precondition DFT's relaxation, 4 runs (2 atoms): 11 s each on 4 vCPUs (AMD EPYC), summing to 44 s.", "VASP, revTPSS relaxation in a fixed cell for the elastic constants, 4 runs (2 atoms, 22×22×22 k-mesh): from 8.4 min (2 steps) to 18 min (3 steps) on 32 vCPUs, summing to 51 min.", "Together these used 27 vCPU-hours."]}}